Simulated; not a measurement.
{"material": "Ti₅Sn₃ on 3C-SiC(110)", "family": "contacts to silicon carbide", "design": {"semiconductor": "3C-SiC", "face": "(110)", "contact": "Ti5Sn3"}, "name": "Ti₅Sn₃ on 3C-SiC(110)", "semiconductor": "3C-SiC", "semiconductor_face": "(110)", "contact": "Ti5Sn3", "contact_structure": "relaxed from COD 1541129", "contact_space_group": "P6_3/mcm", "spin": "none, so any magnetic order is left out", "terminating_element": null, "segregated_element": null, "method": "Periodic cells of alternating semiconductor and contact, each with two interfaces and its own orientation of the contact, which takes the strain. The learned potential PET-MAD chose each cell's endings and arrangement. Our DFT code then relaxed all but the semiconductor's middle in r²SCAN (PAW, 480 eV). A barrier joins r²SCAN's Fermi level to the bulk's HSE06 band edges through the electrostatic potential in that middle, with spin–orbit coupling in the valence edge. It and the interface energy are means of the cell's two interfaces. The interface energy is against the bulk semiconductor and the strained contact, whose strain energy is the learned potential's, at the chemical potentials given, and against the pure element for any added atoms. A relaxation has settled once its forces are under 0.12 eV/Å and the next step promises under 0.03 eV, or once they are under 0.35 eV/Å and two steps have gained under 0.03 eV.", "check_against_measurements": {"summary": "This method failed its comparison with measurements on such contacts. Against 8 published barriers of cleanly laid or reacted contacts on bare 6H-SiC, it was 0.39 eV off (root mean square), and 0.18 eV too high on average. Seven more, on oxygen-covered 3C-SiC, were 0.71 eV too low. Over all 15, the difference between two contacts was 0.51 eV off, which is worse than the 0.41 eV of predicting none, and had the right sign in only 12 of 23 pairs that differ by 0.2 eV or more. Most compounds, and interface energies, are unchecked. The calculated gaps are 0.11 to 0.14 eV under the measured ones in Hara's thesis (Kyoto University). So these values are this method's, and aren't known to be a real contact's.", "properties": {}}, "notes": ["with one cell, the barrier is that of the arrangement found, and another search could give a different one", "every interface is clean and at 0 K; the search lets the outer 3 to 4 Å of each crystal mix, which for a reactive metal can take up most or all of the contact, as that may be only 11 Å thick", "the search is short and can miss the lowest arrangement, and the barriers have no image lowering or band bending", "the k-mesh is shifted to leave out the zone's centre, so states at a band's very edge aren't sampled; a negative barrier means that the Fermi level lies in the band, and its size is rough", "VASP supplied the band edges' small steps from the k-mesh to the true extrema, and the spin–orbit shift"], "caution": "Some of these results are doubtful; see the notes after them.", "electron_barrier_eV": -0.27, "hole_barrier_eV": 2.49, "hse06_band_gap_eV": 2.22, "interface_energy_J_per_m2": 1.1, "values_are": "means over the cells", "cells_without_a_result": 0, "barrier_standard_error_eV": 0.27, "barrier_standard_error_is": "from the 0.27 eV by which such a contact's cells usually scatter", "chemical_potentials_against_the_elements_eV": {"Si": -0.36, "C": -0.36, "Ti": -0.36, "Sn": -0.59}, "cells": [{"contact_face": "(10-10)", "contact_strains_percent": [-1.7, -6.2], "area_angstrom2": 40.2, "formula": "C39Si39Sn16Ti32", "electron_barrier_eV": -0.27, "hole_barrier_eV": 2.49, "interface_energy_J_per_m2": 1.1, "k_mesh": [6, 4, 1], "largest_force_eV_per_angstrom": 0.042, "relaxation_settled": true, "thickest_mixed_layer_angstrom": 0.0, "contact_atoms": 48, "contact_atoms_over_3.6_angstrom_from_the_semiconductors": 36, "structure_from_the_learned_potential": {"lattice_angstrom": [[3.079, 4.354, 0.0], [-6.157, 4.354, 0.0], [3.071, -2.181, 41.039]], "species": ["Ti", "Ti", "Sn", "Sn", "Sn", "Sn", "Ti", "Ti", "Ti", "Ti", "Ti", "Ti", "Si", "C", "C", "Si", "C", "Si", "C", "Si", "C", "Si", "C", "Si", "C", "C", "C", "Si", "Si", "Si", "Si", "C", "Si", "C", "Si", "C", "Si", "C", "Si", "C", "Si", "C", "Si", "C", "Si", "C", "Si", "C", "Si", "C", "Si", "C", "Si", "C", "Si", "C", "Si", "C", "Si", "C", "Si", "C", "Si", "C", "Si", "C", "Si", "C", "Si", "C", "Si", "C", "Si", "C", "Si", "C", "Si", "C", "Si", "Si", "Si", "C", "C", "C", "Si", "C", "Si", "C", "C", "Si", "Ti", "Ti", "Ti", "Ti", "Ti", "Ti", "Sn", "Sn", "Sn", "Sn", "Ti", "Ti", "Ti", "Ti", "Sn", "Sn", "Ti", "Ti", "Ti", "Ti", "Ti", "Ti", "Sn", "Sn", "Sn", "Sn", "Ti", "Ti", "Ti", "Ti", "Sn", "Sn", "Ti", "Ti", "Ti", "Ti"], "cartesian_positions_angstrom": [[-1.51, 2.287, -15.392], [0.029, 4.462, -15.329], [2.756, 4.093, -14.645], [-2.698, 4.836, -14.629], [-0.415, 6.502, -13.445], [0.451, 2.442, -13.412], [-4.594, 4.471, -12.214], [1.498, 4.79, -12.166], [-3.031, 6.64, -12.052], [-1.473, 4.198, -12.104], [-3.092, 2.328, -10.828], [0.012, 2.217, -10.79], [-3.095, 8.485, -10.104], [-4.614, 5.478, -10.048], [-1.549, 5.561, -10.037], [-3.06, 4.542, -9.979], [1.552, 5.421, -9.958], [-0.018, 4.401, -9.939], [-3.072, 3.262, -8.518], [-4.597, 6.514, -8.463], [0.0, 3.226, -8.466], [-1.558, 6.56, -8.452], [-3.086, 7.606, -8.445], [-1.54, 2.165, -8.422], [-1.532, 5.437, -6.944], [-4.618, 5.428, -6.941], [1.532, 5.432, -6.916], [-3.075, 4.35, -6.938], [-0.004, -0.002, -6.917], [0.0, 4.345, -6.918], [-1.54, 6.529, -5.382], [-3.078, 3.264, -5.405], [-4.615, 6.525, -5.382], [-3.079, 7.615, -5.394], [-1.543, 2.176, -5.372], [-0.001, 3.258, -5.396], [-3.079, 4.354, -3.848], [-1.539, 5.442, -3.848], [-6.157, 4.354, -3.848], [-4.618, 5.442, -3.848], [0.0, 4.354, -3.848], [-1.539, 1.088, -3.848], [-1.539, 6.531, -2.309], [-3.079, 3.265, -2.309], [-4.618, 6.531, -2.309], [-3.079, 7.619, -2.309], [-1.539, 2.177, -2.309], [0.0, 3.265, -2.309], [-3.079, 4.354, -0.77], [-1.539, 5.442, -0.77], [-6.157, 4.354, -0.77], [-4.618, 5.442, -0.77], [0.0, 4.354, -0.77], [-1.539, 1.088, -0.77], [-1.539, 6.531, 0.77], [-3.079, 3.265, 0.77], [-4.618, 6.531, 0.77], [-3.079, 7.619, 0.77], [-1.539, 2.177, 0.77], [0.0, 3.265, 0.77], [-3.079, 4.354, 2.309], [-1.539, 5.442, 2.309], [-6.157, 4.354, 2.309], [-4.618, 5.442, 2.309], [0.0, 4.354, 2.309], [-1.539, 1.088, 2.309], [-1.539, 6.531, 3.848], [-3.079, 3.265, 3.848], [-4.618, 6.531, 3.848], [-3.079, 7.619, 3.848], [-1.539, 2.177, 3.848], [0.0, 3.265, 3.848], [-3.076, 4.349, 5.391], [-1.532, 5.437, 5.406], [-6.16, 4.351, 5.377], [-4.619, 5.428, 5.4], [0.0, 4.347, 5.377], [-1.545, 1.078, 5.381], [-1.539, 2.165, 6.888], [-1.559, 6.558, 6.916], [-4.598, 6.513, 6.924], [-3.087, 7.604, 6.904], [0.001, 3.227, 6.926], [-3.072, 3.262, 6.974], [-0.02, 4.399, 8.4], [-1.528, 1.064, 8.419], [-3.063, 4.538, 8.435], [-1.552, 5.557, 8.5], [-4.614, 5.477, 8.511], [-3.099, 8.484, 8.562], [0.011, 2.215, 9.256], [-3.091, 2.325, 9.296], [-1.475, 4.195, 10.567], [-3.037, 6.639, 10.507], [1.493, 4.789, 10.628], [-4.597, 4.471, 10.671], [0.45, 2.437, 11.876], [-0.428, 6.501, 11.91], [-2.705, 4.836, 13.093], [2.751, 4.088, 13.109], [0.024, 4.457, 13.788], [-1.515, 2.284, 13.848], [-4.661, 6.062, 14.509], [-1.457, 7.218, 14.533], [0.218, 5.945, 16.185], [-0.165, 2.967, 16.185], [2.604, 4.26, 16.034], [-2.555, 4.649, 16.028], [-1.445, 7.128, 17.945], [-4.663, 6.14, 17.95], [0.027, 4.456, 18.564], [-1.513, 2.28, 18.563], [-2.655, 4.72, 18.917], [2.708, 4.194, 18.921], [-0.373, 6.371, 20.578], [0.425, 2.545, 20.584], [-4.591, 4.458, 20.938], [-3.052, 6.633, 20.935], [-1.585, 3.962, 21.552], [1.633, 4.957, 21.553], [-2.865, 8.123, 23.314], [-3.242, 5.144, 23.316], [-0.474, 6.441, 23.468], [0.521, 2.471, 23.475], [1.618, 5.036, 24.973], [-1.584, 3.884, 24.996]]}, "structure_relaxed_in_r2scan": {"lattice_angstrom": [[3.079, 4.354, 0.0], [-6.157, 4.354, 0.0], [3.07, -2.194, 41.01]], "species": ["Ti", "Ti", "Sn", "Sn", "Sn", "Sn", "Ti", "Ti", "Ti", "Ti", "Ti", "Ti", "Si", "C", "C", "Si", "C", "Si", "C", "Si", "C", "Si", "C", "Si", "C", "C", "C", "Si", "Si", "Si", "Si", "C", "Si", "C", "Si", "C", "Si", "C", "Si", "C", "Si", "C", "Si", "C", "Si", "C", "Si", "C", "Si", "C", "Si", "C", "Si", "C", "Si", "C", "Si", "C", "Si", "C", "Si", "C", "Si", "C", "Si", "C", "Si", "C", "Si", "C", "Si", "C", "Si", "C", "Si", "C", "Si", "C", "Si", "Si", "Si", "C", "C", "C", "Si", "C", "Si", "C", "C", "Si", "Ti", "Ti", "Ti", "Ti", "Ti", "Ti", "Sn", "Sn", "Sn", "Sn", "Ti", "Ti", "Ti", "Ti", "Sn", "Sn", "Ti", "Ti", "Ti", "Ti", "Ti", "Ti", "Sn", "Sn", "Sn", "Sn", "Ti", "Ti", "Ti", "Ti", "Sn", "Sn", "Ti", "Ti", "Ti", "Ti"], "cartesian_positions_angstrom": [[-1.501, 2.299, -15.379], [0.033, 4.479, -15.308], [2.761, 4.154, -14.674], [-2.692, 4.815, -14.666], [-0.413, 6.509, -13.427], [0.476, 2.485, -13.395], [-4.583, 4.495, -12.203], [1.506, 4.852, -12.148], [-3.022, 6.652, -12.099], [-1.481, 4.185, -12.102], [-3.099, 2.326, -10.81], [0.011, 2.193, -10.788], [-3.094, 8.463, -10.138], [-4.604, 5.476, -10.034], [-1.551, 5.557, -10.005], [-3.049, 4.538, -9.999], [1.535, 5.402, -9.932], [-0.045, 4.388, -9.959], [-3.072, 3.273, -8.508], [-4.597, 6.52, -8.473], [-0.003, 3.233, -8.457], [-1.561, 6.569, -8.45], [-3.087, 7.617, -8.443], [-1.542, 2.161, -8.439], [-1.533, 5.442, -6.935], [-4.617, 5.436, -6.934], [1.531, 5.437, -6.911], [-3.075, 4.354, -6.945], [-0.004, 0.005, -6.928], [-0.001, 4.346, -6.925], [-1.539, 6.531, -5.388], [-3.078, 3.268, -5.398], [-4.615, 6.529, -5.39], [-3.078, 7.62, -5.389], [-1.543, 2.177, -5.381], [-0.001, 3.26, -5.389], [-3.079, 4.354, -3.848], [-1.539, 5.442, -3.848], [-6.157, 4.354, -3.848], [-4.618, 5.442, -3.848], [0.0, 4.354, -3.848], [-1.539, 1.088, -3.848], [-1.539, 6.531, -2.309], [-3.079, 3.265, -2.309], [-4.618, 6.531, -2.309], [-3.079, 7.619, -2.309], [-1.539, 2.177, -2.309], [0.0, 3.265, -2.309], [-3.079, 4.354, -0.77], [-1.539, 5.442, -0.77], [-6.157, 4.354, -0.77], [-4.618, 5.442, -0.77], [0.0, 4.354, -0.77], [-1.539, 1.088, -0.77], [-1.539, 6.531, 0.77], [-3.079, 3.265, 0.77], [-4.618, 6.531, 0.77], [-3.079, 7.619, 0.77], [-1.539, 2.177, 0.77], [0.0, 3.265, 0.77], [-3.079, 4.354, 2.309], [-1.539, 5.442, 2.309], [-6.157, 4.354, 2.309], [-4.618, 5.442, 2.309], [0.0, 4.354, 2.309], [-1.539, 1.088, 2.309], [-1.539, 6.531, 3.848], [-3.079, 3.265, 3.848], [-4.618, 6.531, 3.848], [-3.079, 7.619, 3.848], [-1.539, 2.177, 3.848], [0.0, 3.265, 3.848], [-3.076, 4.352, 5.401], [-1.534, 5.441, 5.394], [-6.161, 4.357, 5.389], [-4.618, 5.436, 5.393], [-0.001, 4.347, 5.387], [-1.547, 1.082, 5.374], [-1.543, 2.16, 6.902], [-1.562, 6.567, 6.91], [-4.597, 6.518, 6.934], [-3.088, 7.616, 6.904], [-0.004, 3.231, 6.917], [-3.073, 3.271, 6.966], [-0.046, 4.385, 8.42], [-1.545, 1.047, 8.394], [-3.05, 4.535, 8.459], [-1.552, 5.554, 8.466], [-4.604, 5.474, 8.495], [-3.096, 8.46, 8.599], [0.01, 2.19, 9.251], [-3.1, 2.322, 9.273], [-1.484, 4.181, 10.564], [-3.025, 6.648, 10.559], [1.504, 4.847, 10.61], [-4.585, 4.49, 10.665], [0.472, 2.479, 11.858], [-0.417, 6.503, 11.891], [-2.695, 4.809, 13.13], [2.758, 4.147, 13.138], [0.03, 4.47, 13.772], [-1.506, 2.292, 13.844], [-4.627, 6.097, 14.482], [-1.472, 7.213, 14.494], [0.198, 5.964, 16.16], [-0.14, 2.97, 16.162], [2.613, 4.291, 16.026], [-2.555, 4.646, 16.021], [-1.449, 7.131, 17.935], [-4.663, 6.14, 17.937], [0.024, 4.464, 18.524], [-1.511, 2.284, 18.519], [-2.656, 4.72, 18.91], [2.704, 4.199, 18.912], [-0.374, 6.376, 20.564], [0.424, 2.544, 20.566], [-4.592, 4.461, 20.957], [-3.053, 6.638, 20.952], [-1.583, 3.964, 21.539], [1.631, 4.955, 21.542], [-2.883, 8.136, 23.316], [-3.221, 5.142, 23.313], [-0.469, 6.462, 23.45], [0.521, 2.463, 23.454], [1.601, 5.026, 24.981], [-1.554, 3.91, 24.993]]}}], "notes_on_the_results": {"notes": ["the chemical potentials given are in the middle of the range that the two crystals allow; the search could add or remove atoms at those, as if from a reservoir, and the interface energy includes what that gained; had the two crystals been their only source, with pure elements left over, the same cells would give about 1.5 J/m², or less if those elements reacted in turn", "at electron barriers under 0.02 eV the Fermi level is inside r²SCAN's own conduction band, whose electrons may hold the barrier up"]}, "run_times": ["structure search with the learned potential PET-MAD (126 atoms): 675 s on 16 vCPUs (AMD EPYC).", "r²SCAN relaxation in our DFT code (126 atoms): 138 s on 16 vCPUs (AMD EPYC).", "r²SCAN single point in our DFT code (126 atoms): 616 s on 16 vCPUs (AMD EPYC)."]}